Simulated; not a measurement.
{"material": "amorphous SiO₂/largely crystalline HfO₂ with an oxide layer of 50% Pm and 50% Sm, at 10.9×10¹⁴ cations/cm²", "family": "thinner and thicker dipole layers between amorphous silica and largely crystalline hafnia", "design": {"dopant": "Pm", "codopant": "Sm", "share": 50, "cations": 12}, "added_cations_1e14_per_cm2": {"Pm": 5.44, "Sm": 5.44}, "method": "Learned potentials made this structure. NEP89 quenched the two films, and PET-MAD relaxed them, and then, with every mass set to 25 u, melted the middle of the stack at 5000 K, held it at 3200 K for 4.5 ps, cooled it to 1400 K in 9 ps and then to 100 K, and relaxed it. r²SCAN in our DFT code at 500 eV (PAW, Γ point, dipole correction) then relaxed it for up to 12 steps, towards 0.12 eV/Å. Atoms tagged 0 stayed where the potentials put them, and those tagged 2 moved as one body. The undoped stacks' and crystalline oxides' values were calculated beforehand in our DFT code, with the same PAW files. A threshold shift is the vacuum step of a blank, which is the same stack with a layer of HfO₂, less this stack's. The learned potential is poor for open 4f shells, so it melted La in place of Pm, and only the DFT relaxation tells the two apart. There Pm is trivalent, with its 4f electrons held in the core, so their levels are left out of the gap. The learned potential is poor for open 4f shells, so it melted Y in place of Sm, and only the DFT relaxation tells the two apart. There Sm is trivalent, with its 4f electrons held in the core, so their levels are left out of the gap. The blank's layer has as many cations as this one. What HSE06 adds to the blank is taken from a blank with eight. No cell was tested for whether bonds still join the silica to the hafnia.", "check_against_measurements": "At this dose the method failed its check. With La, Al and Y, mean shifts from the blank were 0.37 V off, where predicting no shift gives 0.29, though the three came out in the measured order. From the stack with no layer, which wasn't the check's zero, they were 0.20 V off. The measured values were interpolated or scaled from other doses, and the other elements and quantities are unchecked at this one. No measured shift was compared for Pm. No measured shift was compared for Sm.", "limits": "There is no silicon channel, gate metal or fixed charge, and the layer was put at the interface by hand. The potentials have no explicit long-range electrostatics. PET-MAD's energies favour large dipoles more than r²SCAN's do, so it probably exaggerates differences between layers. The slab's free faces can set its gap. The melt's height is fixed by an assumed volume for each oxide, which the added thickness mostly repeats.", "note": "This is one small glass. Its step scatters from glass to glass by 0.6 to 1.2 V, depending on the layer, so only the mean of many is a prediction. A state's shares are as our DFT code divides it among the atoms, and another division would give other shares.", "caution": "Some of these results are doubtful; see the notes after them.", "zero_of_the_shifts": "The blank only adds HfO₂ to HfO₂, which should shift nothing, yet its vacuum step lies 0.41 ± 0.05 V from that of the stack with no layer, for an unknown cause. So the zero of these shifts is unsure by about that much, and those from the blank were mostly more negative than the measured ones.", "threshold_shift_of_all_cells_V": {"mean": -0.766, "standard_error": 0.071, "cells": 128, "mean_from_the_stack_with_no_layer": -0.356}, "r2SCAN": {"vacuum_step_hafnia_less_silica_eV": 1.222, "slab_gap_eV": 2.014, "highest_filled_state_shares": {"O": 0.95, "Si": 0.0, "Hf": 0.05, "Pm": 0.0, "Sm": 0.0}, "lowest_empty_state_shares": {"O": 0.55, "Si": 0.45, "Hf": 0.0, "Pm": 0.0, "Sm": 0.0}, "threshold_shift_V": -3.113, "largest_force_left_eV_per_angstrom": 0.208, "dopants": {"Pm": {"effective_coordination_number": 5.29, "oxygen_bond_angstrom": 2.361, "share_of_its_oxygens_on_Si": 0.37, "share_of_its_oxygens_on_Hf": 0.41}, "Sm": {"effective_coordination_number": 5.64, "oxygen_bond_angstrom": 2.331, "share_of_its_oxygens_on_Si": 0.21, "share_of_its_oxygens_on_Hf": 0.57}}, "Si_O_Si_bridges": 43, "oxygens_on_one_Si": 9, "O_O_bonds": 0}, "structure_from_the_learned_potentials": {"cell_angstrom": [10.5, 10.5, 31.0], "elements": "O Si O O O O O O Si Si O O O Si O O O Si O O Si O O O Si Si O Si Si Si Si O O O O O O Si Si O Si O Si O O O O O Si Si O O O Si O O O Si O O Si O Si O O Si Si O O O O O Hf O O O Hf O O O O O O O O O Hf O Hf O O O O O O O Hf O O O O O Hf O Hf O O O Hf O Hf Hf Hf O O O Hf O Hf Hf O O O Hf Hf O Hf O Hf O O Hf O O O Hf O Hf Hf Hf O Hf O O O O Pm Sm O Pm Sm Pm Sm O O O O O O O Sm O O O O O Sm Pm Sm O O Pm O Pm", "tags": "110000110001111101010001101100011000100010010101110001001001010101101000212111222211222212122122111221111212222212121111211221222122111112122111111111111111111111111111111111", "positions_angstrom": [[9.369, 2.998, 12.469], [0.855, 1.135, 9.633], [7.84, 9.416, 5.968], [8.157, 5.403, 7.757], [1.144, 0.239, 6.214], [3.814, 4.537, 5.955], [5.959, 9.117, 10.83], [6.823, 0.987, 9.99], [5.002, 1.686, 6.49], [2.759, 5.348, 6.918], [5.724, 2.92, 5.744], [2.098, 0.948, 13.051], [5.689, 0.571, 12.766], [1.672, 10.223, 12.163], [4.744, 4.313, 12.775], [8.011, 6.734, 14.903], [7.448, 3.324, 9.265], [9.467, 4.436, 11.813], [1.737, 1.59, 8.336], [2.647, 8.952, 12.493], [8.158, 5.497, 6.129], [0.932, 2.723, 6.016], [3.029, 6.828, 6.336], [9.106, 4.828, 10.249], [9.394, 8.964, 12.122], [9.995, 9.21, 9.02], [9.588, 8.664, 10.511], [1.548, 3.541, 11.609], [6.322, 9.556, 6.534], [4.019, 7.942, 6.952], [8.679, 4.283, 8.807], [5.084, 5.521, 10.358], [8.635, 5.466, 12.769], [1.177, 5.092, 6.816], [6.14, 9.698, 8.152], [0.122, 8.522, 5.972], [0.586, 4.88, 11.775], [4.744, 5.787, 8.814], [5.435, 4.437, 6.199], [9.903, 0.354, 9.07], [9.264, 6.436, 13.935], [5.652, 0.36, 5.873], [0.051, 3.935, 6.594], [2.91, 4.049, 10.886], [9.838, 3.474, 7.989], [5.168, 2.909, 10.5], [8.956, 8.503, 8.008], [1.629, 0.007, 10.538], [3.706, 8.7, 13.784], [6.183, 2.39, 9.382], [4.578, 7.365, 8.388], [5.369, 8.294, 6.12], [9.338, 4.465, 5.64], [6.236, 9.626, 12.471], [8.583, 6.984, 5.729], [2.973, 9.179, 6.861], [0.818, 2.444, 10.614], [1.333, 9.26, 6.818], [5.412, 1.902, 8.035], [1.933, 3.348, 13.174], [9.041, 8.372, 6.386], [5.339, 8.506, 13.246], [1.845, 1.586, 6.717], [9.771, 7.725, 13.063], [5.596, 4.886, 7.761], [4.485, 4.222, 11.205], [6.308, 10.058, 9.651], [3.397, 1.702, 6.307], [7.874, 9.444, 12.488], [3.217, 5.222, 8.5], [0.969, 8.95, 8.375], [6.674, 5.241, 5.5], [6.416, 7.73, 25.074], [3.204, 6.007, 18.076], [10.372, 5.991, 25.447], [1.28, 5.954, 21.696], [8.077, 9.573, 20.071], [4.58, 1.746, 16.131], [2.314, 9.488, 25.494], [5.119, 9.479, 25.443], [2.633, 4.232, 23.67], [10.413, 4.243, 23.484], [4.06, 9.516, 21.817], [1.488, 4.351, 19.715], [2.315, 5.982, 25.488], [7.888, 0.733, 23.683], [6.414, 0.731, 25.07], [7.56, 9.484, 25.5], [0.166, 4.236, 21.397], [10.419, 0.734, 23.487], [9.288, 0.814, 19.924], [10.364, 2.495, 25.438], [2.638, 0.732, 23.679], [1.175, 9.506, 21.544], [5.169, 7.724, 23.485], [7.891, 7.737, 23.689], [4.688, 7.687, 17.941], [4.028, 5.928, 21.818], [6.549, 9.395, 21.418], [5.162, 4.229, 23.477], [2.308, 2.487, 25.489], [8.523, 9.797, 17.994], [5.326, 0.72, 21.299], [9.211, 9.529, 21.804], [2.73, 2.485, 19.949], [10.421, 7.748, 23.494], [1.45, 7.552, 19.786], [7.885, 4.238, 23.677], [3.753, 5.982, 23.961], [7.556, 2.484, 25.489], [9.003, 5.987, 23.973], [1.165, 4.236, 25.067], [2.731, 5.986, 20.176], [5.168, 0.726, 23.482], [3.994, 2.475, 21.777], [5.118, 5.975, 25.439], [5.466, 7.705, 21.396], [1.307, 2.475, 21.468], [0.124, 7.703, 21.339], [8.046, 5.875, 20.007], [5.114, 2.482, 25.436], [4.022, 0.87, 19.724], [9.124, 7.743, 19.888], [1.171, 7.737, 25.077], [1.165, 0.736, 25.072], [6.567, 6.007, 21.484], [3.754, 9.483, 23.966], [7.56, 5.98, 25.498], [8.998, 2.488, 23.964], [6.728, 0.722, 19.702], [10.37, 9.495, 25.458], [3.749, 2.483, 23.959], [6.505, 2.455, 21.599], [9.264, 2.485, 21.86], [6.598, 7.576, 19.278], [7.95, 2.511, 20.167], [5.966, 8.982, 16.972], [6.411, 4.232, 25.066], [0.183, 0.755, 21.376], [9.007, 9.488, 23.978], [2.639, 7.735, 23.682], [5.392, 4.2, 21.332], [5.5, 6.304, 16.705], [9.25, 5.963, 21.773], [0.048, 5.861, 14.744], [8.533, 5.706, 17.918], [1.195, 4.661, 17.363], [8.2, 3.949, 16.69], [4.085, 4.161, 19.782], [6.613, 0.7, 17.017], [4.449, 4.171, 17.234], [10.298, 1.699, 14.34], [2.05, 5.453, 13.949], [0.924, 0.644, 16.125], [0.027, 10.07, 12.534], [9.304, 4.16, 19.918], [3.455, 7.148, 14.199], [6.753, 4.204, 19.72], [10.247, 3.226, 16.377], [2.965, 4.564, 15.622], [2.685, 9.473, 19.984], [3.296, 9.13, 17.833], [4.106, 7.644, 19.927], [8.521, 1.123, 15.72], [2.68, 2.786, 17.878], [8.063, 2.362, 18.089], [2.891, 0.534, 16.901], [5.73, 5.882, 14.486], [9.928, 1.042, 17.661], [1.367, 0.83, 19.411], [6.236, 3.988, 15.72], [7.924, 7.747, 17.116], [3.636, 9.92, 14.808], [4.104, 1.903, 13.904]]}, "structure_after_r2SCAN": {"cell_angstrom": [10.5, 10.5, 31.0], "elements": "O Si O O O O O O Si Si O O O Si O O O Si O O Si O O O Si Si O Si Si Si Si O O O O O O Si Si O Si O Si O O O O O Si Si O O O Si O O O Si O O Si O Si O O Si Si O O O O O Hf O O O Hf O O O O O O O O O Hf O Hf O O O O O O O Hf O O O O O Hf O Hf O O O Hf O Hf Hf Hf O O O Hf O Hf Hf O O O Hf Hf O Hf O Hf O O Hf O O O Hf O Hf Hf Hf O Hf O O O O Pm Sm O Pm Sm Pm Sm O O O O O O O Sm O O O O O Sm Pm Sm O O Pm O Pm", "tags": "110000110001111101010001101100011000100010010101110001001001010101101000212111222211222212122122111221111212222212121111211221222122111112122111111111111111111111111111111111", "positions_angstrom": [[9.163, 3.027, 12.308], [0.874, 1.049, 9.601], [7.84, 9.416, 5.968], [8.157, 5.403, 7.757], [1.144, 0.239, 6.214], [3.814, 4.537, 5.955], [6.457, 9.042, 10.835], [6.866, 0.993, 9.941], [5.002, 1.686, 6.49], [2.759, 5.348, 6.918], [5.724, 2.92, 5.744], [2.913, 1.085, 12.392], [6.104, 0.585, 12.717], [2.128, 10.298, 11.95], [4.506, 4.398, 12.7], [8.075, 6.764, 14.718], [7.448, 3.324, 9.265], [9.453, 4.461, 11.725], [1.737, 1.59, 8.336], [2.991, 8.941, 12.274], [8.158, 5.497, 6.129], [0.932, 2.723, 6.016], [3.029, 6.828, 6.336], [9.091, 4.932, 10.184], [9.788, 9.002, 12.156], [9.995, 9.21, 9.02], [9.765, 8.669, 10.532], [1.438, 3.323, 11.606], [6.322, 9.556, 6.534], [4.019, 7.942, 6.952], [8.679, 4.283, 8.807], [4.998, 5.477, 10.354], [8.737, 5.584, 12.645], [1.177, 5.092, 6.816], [6.14, 9.698, 8.152], [0.122, 8.522, 5.972], [0.59, 4.761, 11.632], [4.744, 5.787, 8.814], [5.435, 4.437, 6.199], [9.903, 0.354, 9.07], [9.406, 6.45, 13.862], [5.652, 0.36, 5.873], [0.051, 3.935, 6.594], [2.805, 3.829, 10.848], [9.838, 3.474, 7.989], [5.183, 2.89, 10.517], [8.956, 8.503, 8.008], [1.767, -0.086, 10.337], [4.018, 8.692, 13.587], [6.189, 2.382, 9.39], [4.578, 7.365, 8.388], [5.369, 8.294, 6.12], [9.338, 4.465, 5.64], [6.651, 9.635, 12.484], [8.583, 6.984, 5.729], [2.973, 9.179, 6.861], [0.671, 2.282, 10.605], [1.333, 9.26, 6.818], [5.412, 1.902, 8.035], [1.549, 3.093, 13.178], [9.041, 8.372, 6.386], [5.682, 8.506, 13.164], [1.845, 1.586, 6.717], [10.103, 7.717, 13.06], [5.596, 4.886, 7.761], [4.352, 4.154, 11.138], [6.501, 10.018, 9.638], [3.397, 1.702, 6.307], [8.294, 9.53, 12.579], [3.217, 5.222, 8.5], [0.969, 8.95, 8.375], [6.674, 5.241, 5.5], [6.034, 7.384, 24.596], [2.982, 5.709, 17.622], [9.99, 5.646, 24.969], [0.927, 5.618, 21.222], [7.699, 9.226, 19.654], [4.693, 1.656, 16.015], [1.932, 9.142, 25.016], [4.737, 9.133, 24.965], [2.25, 3.886, 23.192], [10.031, 3.897, 23.006], [3.694, 9.187, 21.324], [1.096, 4.043, 19.189], [1.933, 5.636, 25.01], [7.506, 0.387, 23.205], [6.032, 0.385, 24.592], [7.178, 9.138, 25.022], [-0.196, 3.908, 20.931], [10.037, 0.388, 23.009], [8.898, 0.468, 19.516], [9.982, 2.149, 24.96], [2.256, 0.387, 23.201], [0.77, 9.17, 21.061], [4.787, 7.378, 23.007], [7.509, 7.391, 23.211], [4.462, 7.346, 17.491], [3.659, 5.606, 21.347], [6.182, 9.09, 20.999], [4.78, 3.883, 22.999], [1.926, 2.141, 25.011], [8.289, 9.49, 17.546], [4.942, 0.385, 20.813], [8.828, 9.15, 21.34], [2.355, 2.18, 19.507], [10.039, 7.403, 23.016], [1.06, 7.191, 19.283], [7.503, 3.893, 23.199], [3.371, 5.636, 23.482], [7.174, 2.138, 25.011], [8.621, 5.641, 23.495], [0.783, 3.89, 24.589], [2.373, 5.667, 19.706], [4.786, 0.38, 23.004], [3.61, 2.132, 21.296], [4.736, 5.629, 24.961], [5.107, 7.387, 20.942], [0.935, 2.163, 21.012], [-0.251, 7.361, 20.861], [7.702, 5.494, 19.559], [4.731, 2.136, 24.958], [3.662, 0.594, 19.209], [8.75, 7.393, 19.385], [0.788, 7.391, 24.599], [0.783, 0.39, 24.594], [6.193, 5.66, 20.988], [3.372, 9.137, 23.488], [7.178, 5.634, 25.02], [8.616, 2.142, 23.486], [6.35, 0.344, 19.19], [9.988, 9.149, 24.98], [3.367, 2.137, 23.481], [6.12, 2.115, 21.107], [8.889, 2.131, 21.397], [6.255, 7.362, 18.868], [7.577, 2.148, 19.709], [5.775, 8.57, 16.457], [6.028, 3.886, 24.587], [-0.192, 0.434, 20.94], [8.625, 9.142, 23.5], [2.257, 7.389, 23.204], [5.023, 3.876, 20.882], [5.494, 5.895, 16.424], [8.893, 5.63, 21.291], [0.129, 5.759, 14.663], [8.238, 5.351, 17.539], [1.13, 4.329, 16.834], [7.951, 3.608, 16.197], [3.686, 3.857, 19.368], [6.485, 0.255, 16.628], [4.417, 3.832, 17.025], [10.066, 1.58, 14.051], [2.18, 5.382, 13.668], [0.744, 0.367, 15.607], [0.476, 10.106, 12.484], [8.886, 3.784, 19.508], [3.728, 7.147, 14.028], [6.322, 3.856, 19.175], [10.06, 2.962, 15.931], [2.943, 4.316, 15.298], [2.317, 9.138, 19.462], [3.085, 8.786, 17.29], [3.77, 7.298, 19.452], [8.252, 0.965, 15.269], [2.398, 2.509, 17.418], [7.743, 2.012, 17.649], [2.79, 0.328, 16.437], [5.813, 5.85, 14.236], [9.75, 0.76, 17.27], [0.991, 0.567, 18.949], [6.098, 3.719, 14.848], [7.702, 7.425, 16.909], [3.886, 9.969, 14.532], [4.65, 2.015, 13.789]]}, "notes_on_the_results": {"known_limit": "Where our DFT code holds a lanthanide's 4f shell in the core, it uses pslibrary's PAW files with an added f projector. That projector was set by agreement with VASP, so a repeat in VASP isn't wholly independent. "}, "run_times": ["melt and quench of 2 cells with the learned potential PET-MAD, 64 runs (174 atoms): 3,325 to 5,804 s each on 4 vCPUs (AMD EPYC, Intel Xeon).", "r²SCAN relaxation in our DFT code, 128 runs (174 atoms): 193 to 1,130 s each on 16 vCPUs (AMD EPYC, Intel Xeon).", "HSE06 single point in our DFT code, 4 runs (174 atoms): 570 to 1,102 s each on 16 vCPUs (AMD EPYC, Intel Xeon)."]}